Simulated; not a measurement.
{"formula": "Zr2IrSi", "space_group": "P2_1/m", "property": "electric field gradients and quadrupole couplings", "method": {"name": "r²SCAN", "program": "dft", "known_error": "These runs use's own PAW data, which differ from the ground state's."}, "notes": ["The gradients are for atoms at rest. Vzz is the tensor's principal value of largest size. A coupling is the size of eQVzz/h, for the isotope's tabulated quadrupole moment Q (Stone, IAEA, INDC(NDS)-0833, 2021). A site's number counts its element's sites in the structure's order.", "Spin–orbit coupling is left out, which can move the gradients at and beside Ir. In our tests it moved some heavy elements' by next to nothing, and Bi's in Bi₂Se₃ by over half."], "caution": "Some of these results are doubtful; see the notes after them.", "structure": {"cell": {"a": 5.417, "b": 3.917, "c": 7.547, "beta": 110.63}, "sites": [["Zr", "2e", 0.1991, 0.25, 0.4166], ["Zr", "2e", 0.7298, 0.25, 0.935], ["Ir", "2e", 0.1366, 0.25, 0.7881], ["Si", "2e", 0.6265, 0.25, 0.2901]], "relaxed_in": "r²SCAN", "starting_structure": "a calculated one from the Alexandria database"}, "values": {"sites": {"Zr1": {"Vzz_1e21_V_per_m2": -1.42, "asymmetry": 0.03, "isotope": "91Zr", "quadrupole_coupling_size_MHz": 6.06, "highest_NQR_line_MHz": 1.82}, "Zr2": {"Vzz_1e21_V_per_m2": -4.1, "asymmetry": 0.0, "isotope": "91Zr", "quadrupole_coupling_size_MHz": 17.4, "highest_NQR_line_MHz": 5.23}, "Ir": {"Vzz_1e21_V_per_m2": 13.9, "asymmetry": 0.32, "Vzz_axis": "at 88° to its shortest bond (to Si)", "isotope": "191Ir", "quadrupole_coupling_size_MHz": 275, "highest_NQR_line_MHz": 140}, "Si": {"Vzz_1e21_V_per_m2": 1.61, "asymmetry": 0.72}}}, "ground_state": {"method": "r²SCAN", "program": "dft", "energy_above_hull_meV_per_atom": 67, "magnetic_order": "none"}, "notes_on_the_results": {"notes": ["By Löwdin's projections in the DFT code, Ir's d orbitals hold 7.95 electrons, and dxy + dx²−y² − (dxz + dyz)/2 − dz² is −0.06, with z along the axis of Vzz. These counts move charge from anions to cations, so they compare only between sites with like neighbours, and to about 0.03 electron. A positive imbalance makes Vzz more positive, but uneven p orbitals, which aren't counted, often outweigh it.", "The gradient at Ir is less sure than the known error says.", "At Zr1, Zr2 and Si, a coarser mesh of k-points may change the gradient by up to a quarter, or by 0.04 × 10²¹ V/m² where it is small."]}, "run_times": {"this_property": ["r²SCAN single point with electric field gradients (8 atoms, 2,640 k-points): 59 s on 16 vCPUs (Intel Xeon).", "r²SCAN single point with electric field gradients on a coarser k-mesh as a check (8 atoms, 1,200 k-points): 1.7 min on 4 vCPUs (Intel Xeon).", "r²SCAN single point (8 atoms, 630 k-points): 10 s on 16 vCPUs (AMD EPYC).", "Together these used 25 vCPU-minutes."]}}